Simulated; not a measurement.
{"material": "amorphous Zr₆₁Sr₃₉ oxynitride with 48% N", "family": "amorphous high-κ oxides", "design": {"base": "Zr", "second": "Sr", "second_percent": 39, "third": null, "third_percent": 0, "fourth": null, "fourth_percent": 0, "nitrogen": 48}, "nominal_atomic_percent": {"N": 27.12, "O": 29.38, "Sr": 16.97, "Zr": 26.54}, "method": "One cell of this glass, which learned potentials quenched from the melt and DFT then relaxed. One cell's values scatter about the glass's. Springs kept the hot anions from pairing. So fast a quench leaves more disorder than a real glass has, and the composition may really crystallise or unmix. VASP then calculated the cells in r²SCAN+rVV10 at one k-point, without spin. A cell counts as relaxed if no force is over 0.15 eV/Å. A learned potential proposes how the ions follow a strain or a field, and directions in which it slides are pinned. That can leave one cell's modulus a fifth too high. The moduli are Voigt's averages, an upper bound. Neighbours are counted within 1.32 times the cation's usual distance to its three nearest anions, and their means are over the cations. The mean bond length averages each kind of bond's median. The formation energy is from the elements' crystals and molecules, whose runs had their own cutoff and k-meshes, with no correction. The electrons' responses are plain r²SCAN's. The spectrum is of independent electrons on a finer mesh, with the empty bands raised by HSE06's shift. Tauc's line is fitted where α is 30,000 to 200,000 per cm, and no gap is given where it ends well below the cells' lowest transitions. The index is at 633 nm, from ε∞ in a finite field, with that spectrum's dispersion.", "check_against_measurements": {"summary": "Against measurements on dense films and bulk glasses of oxides and oxynitrides, this method's mean error, and its root-mean-square error in a change, were: density 1% low and 5% (45 cases); Young's modulus 18% low and 21% (29 cases); index 1% high and 3% (34 cases); dielectric constant κ 3% low and 37% (76 cases); Tauc gap 13% low and 23% (31 cases, and 1 with no value). Over amorphous materials of all sorts, they were 1% high and 2% for 50 bond lengths, and 1% high and 13% for 53 coordination numbers. No formation energy or thermal conductivity was compared.", "properties": {"density": {"bar": "met", "least_change_taken_as_resolved": "12%"}, "Young's modulus": {"bar": "missed, with an error in a change of 21% (23% among films), against a bar of 11% and 64% for predicting no change", "least_change_taken_as_resolved": "26%"}, "refractive index": {"bar": "missed, with an error in a change of 4.1% among films, against a bar of 3.5% and 19% for predicting no change", "least_change_taken_as_resolved": "7%"}, "dielectric constant κ": {"bar": "missed, with an error in a change of 37% (45% among films), against a bar of 15% and 90% for predicting no change", "least_change_taken_as_resolved": "57%"}, "Tauc gap": {"bar": "missed, with an error in a change of 23%, against a bar of 9% and 39% for predicting no change", "least_change_taken_as_resolved": "26%"}, "mean bond length": {"bar": "missed, with an error in a change of 2.7% among films, against a bar of 2% and 22% for predicting no change", "least_change_taken_as_resolved": "4%"}, "mean coordination number": {"bar": "missed, with an error in a change of 13% (15% among films), against a bar of 10% and 69% for predicting no change", "least_change_taken_as_resolved": "17%"}}}, "known_limit": "In the comparison with measurements, five of nine films with much La or Zr had a calculated κ of 1.6 to 1.8 times the measured one, though two of LaLuO₃ had a third too little. So a rise in κ that comes from adding either may not be real.", "atoms_in_the_cell": {"N": 28, "O": 30, "Sr": 18, "Zr": 27}, "density_g_per_cm3": 4.801, "youngs_modulus_gpa": 84.758, "mean_coordination": 5.667, "mean_bond_length_angstrom": 2.361, "formation_energy_ev_per_atom": -2.455, "static_dielectric_constant": 21.98, "refractive_index": 2.296, "tauc_gap_ev": 3.05, "bulk_modulus_gpa": 69.127, "shear_modulus_gpa": 32.709, "electronic_dielectric_constant": 4.895, "hse06_gap_between_levels_at_gamma_ev": 2.629, "failures": [], "structure_from_the_learned_potential": {"cubic_cell_side_angstrom": 11.966, "positions_angstrom": {"N": [[4.106, 11.227, 4.044], [1.353, 0.761, 11.751], [4.705, 6.5, 9.146], [7.274, 10.448, 3.965], [10.473, 0.197, 4.605], [1.449, 6.547, 1.08], [7.217, 10.436, 0.555], [10.219, 10.068, 11.514], [7.215, 7.837, 7.576], [10.508, 1.307, 0.848], [8.529, 7.951, 1.338], [3.334, 4.53, 11.163], [9.072, 7.318, 10.031], [11.234, 3.347, 6.322], [7.438, 7.475, 4.171], [5.621, 7.693, 1.922], [7.938, 4.849, 9.064], [0.187, 11.389, 2.171], [6.393, 11.763, 9.587], [10.933, 0.592, 9.983], [0.207, 6.206, 4.077], [5.012, 1.674, 5.118], [11.408, 3.195, 3.394], [5.864, 10.668, 6.638], [1.887, 9.058, 3.559], [2.512, 9.444, 6.777], [6.874, 5.914, 11.409], [8.366, 2.966, 5.787]], "O": [[2.887, 11.672, 8.842], [8.803, 9.537, 6.416], [2.326, 1.45, 2.664], [3.946, 3.472, 8.332], [6.493, 8.822, 10.305], [0.715, 3.336, 0.76], [1.54, 6.339, 9.946], [0.793, 10.22, 10.652], [11.197, 9.431, 5.253], [2.736, 1.004, 6.696], [7.318, 2.239, 0.106], [9.012, 10.046, 9.122], [5.9, 5.194, 5.262], [9.717, 3.178, 10.883], [1.6, 11.554, 5.049], [6.131, 5.007, 2.521], [0.698, 3.538, 9.81], [10.15, 6.751, 6.815], [8.585, 2.096, 2.939], [2.143, 3.132, 5.058], [3.789, 9.583, 10.872], [8.911, 4.808, 1.091], [11.717, 11.289, 7.507], [11.364, 8.633, 8.592], [3.404, 6.172, 3.931], [1.778, 5.299, 7.319], [4.939, 8.211, 5.2], [8.692, 0.204, 7.353], [4.16, 0.008, 11.89], [11.12, 5.556, 11.224]], "Sr": [[9.215, 2.554, 8.06], [11.157, 5.26, 1.834], [2.909, 11.059, 1.928], [8.523, 0.384, 10.939], [4.787, 1.21, 7.84], [4.418, 8.905, 8.332], [7.934, 5.355, 6.474], [5.936, 3.764, 10.519], [9.928, 7.577, 4.422], [3.217, 2.302, 0.512], [9.069, 11.68, 2.577], [3.797, 4.597, 5.991], [11.9, 7.887, 11.07], [4.216, 7.141, 11.806], [1.411, 2.706, 7.653], [11.603, 5.368, 8.563], [0.668, 7.716, 6.583], [6.634, 3.197, 4.038]], "Zr": [[5.887, 11.716, 4.871], [9.013, 5.309, 10.788], [0.307, 1.784, 2.159], [11.632, 11.471, 0.209], [1.802, 6.997, 3.06], [5.683, 10.607, 11.152], [8.484, 8.902, 11.452], [1.76, 11.242, 7.141], [9.917, 2.316, 4.794], [3.415, 9.501, 4.923], [7.381, 10.82, 8.07], [0.426, 4.215, 4.912], [6.938, 8.815, 5.624], [0.353, 10.511, 3.974], [1.39, 5.062, 11.583], [11.586, 2.272, 10.967], [2.536, 11.302, 10.711], [10.986, 10.556, 9.442], [3.162, 5.21, 9.137], [10.109, 11.089, 6.208], [5.48, 6.541, 3.819], [3.098, 1.265, 4.67], [7.032, 9.078, 2.32], [9.328, 8.085, 8.085], [6.758, 6.811, 9.394], [7.279, 6.183, 1.363], [8.91, 2.764, 1.054]]}}, "structure_relaxed_by_dft": {"cubic_cell_side_angstrom": 11.932, "positions_angstrom": {"N": [[4.102, 11.196, 4.023], [1.367, 0.786, 11.73], [4.671, 6.514, 9.11], [7.277, 10.391, 3.97], [10.424, 0.224, 4.596], [1.432, 6.535, 1.071], [7.241, 10.416, 0.598], [10.225, 10.03, 11.493], [7.158, 8.028, 7.664], [10.49, 1.339, 0.821], [8.544, 7.903, 1.349], [3.325, 4.554, 11.122], [9.074, 7.286, 10.027], [11.202, 3.329, 6.339], [7.425, 7.412, 4.198], [5.606, 7.68, 1.921], [7.876, 4.873, 8.988], [0.181, 11.389, 2.168], [6.35, 11.652, 9.56], [10.952, 0.586, 9.943], [0.201, 6.209, 4.094], [5.013, 1.689, 5.109], [11.381, 3.207, 3.375], [5.819, 10.663, 6.609], [1.912, 9.039, 3.521], [2.511, 9.411, 6.731], [6.84, 5.881, 11.363], [8.341, 2.974, 5.744]], "O": [[2.9, 11.593, 8.797], [8.82, 9.468, 6.372], [2.341, 1.467, 2.647], [3.94, 3.459, 8.329], [6.454, 8.768, 10.379], [0.723, 3.342, 0.756], [1.507, 6.334, 9.897], [0.813, 10.194, 10.632], [11.185, 9.416, 5.231], [2.761, 1.012, 6.676], [7.255, 2.216, 0.06], [8.997, 9.986, 9.165], [5.877, 5.152, 5.245], [9.654, 3.153, 10.781], [1.585, 11.568, 5.013], [6.085, 4.986, 2.501], [0.7, 3.543, 9.779], [10.095, 6.712, 6.799], [8.55, 2.076, 2.903], [2.128, 3.127, 5.049], [3.755, 9.564, 10.933], [8.875, 4.776, 1.083], [11.697, 11.249, 7.484], [11.338, 8.595, 8.544], [3.383, 6.139, 3.955], [1.755, 5.272, 7.285], [4.945, 8.164, 5.192], [8.662, 0.13, 7.406], [4.174, 0.052, 11.862], [11.07, 5.516, 11.192]], "Sr": [[9.199, 2.527, 7.992], [11.117, 5.265, 1.834], [2.903, 11.03, 1.911], [8.502, 0.4, 10.801], [4.82, 1.179, 7.803], [4.355, 8.939, 8.35], [7.9, 5.34, 6.432], [5.867, 3.755, 10.426], [9.908, 7.561, 4.445], [3.239, 2.324, 0.533], [9.059, 11.635, 2.545], [3.802, 4.546, 5.991], [11.854, 7.857, 11.081], [4.165, 7.139, 11.784], [1.408, 2.682, 7.65], [11.536, 5.36, 8.54], [0.686, 7.68, 6.548], [6.616, 3.183, 4.008]], "Zr": [[5.883, 11.695, 4.846], [8.951, 5.284, 10.739], [0.318, 1.799, 2.142], [11.608, 11.456, 0.2], [1.8, 6.97, 3.059], [5.67, 10.575, 11.186], [8.489, 8.887, 11.432], [1.765, 11.22, 7.095], [9.896, 2.306, 4.743], [3.435, 9.457, 4.892], [7.33, 10.652, 8.074], [0.419, 4.21, 4.929], [6.931, 8.807, 5.589], [0.369, 10.478, 3.949], [1.375, 5.04, 11.531], [11.544, 2.27, 10.92], [2.55, 11.292, 10.687], [10.987, 10.508, 9.42], [3.128, 5.215, 9.098], [10.069, 11.059, 6.196], [5.462, 6.516, 3.818], [3.091, 1.275, 4.653], [7.051, 9.046, 2.315], [9.314, 8.054, 8.087], [6.698, 6.814, 9.37], [7.237, 6.16, 1.348], [8.849, 2.738, 1.015]]}}, "run_times": ["melt and quench on the learned potential PET-MAD-S 1.6 (with VASP's single points, to correct its pressure), 6 runs (97 to 103 atoms): 8,177 to 8,749 s each on 4 vCPUs (AMD EPYC).", "r²SCAN+rVV10 relaxation in VASP, 6 runs (97 to 103 atoms): 322 to 1,553 s each on 16 vCPUs (AMD EPYC, Intel Xeon).", "r²SCAN response to a field in VASP, 4 runs (97 to 103 atoms): 2,065 to 3,685 s each on 16 vCPUs (AMD EPYC, Intel Xeon).", "r²SCAN+rVV10 force constants in VASP, 4 runs (97 to 103 atoms): 1,009 to 1,291 s each on 16 vCPUs (AMD EPYC).", "r²SCAN+rVV10 elastic constants in VASP, 6 runs (97 to 103 atoms): 1,151 to 2,436 s each on 16 vCPUs (AMD EPYC).", "HSE06 levels in VASP, 4 runs (97 to 103 atoms): 272 to 480 s each on 16 vCPUs (AMD EPYC, Intel Xeon).", "r²SCAN optical spectrum in VASP, 4 runs (97 to 103 atoms): 1,164 to 2,558 s each on 16 vCPUs (AMD EPYC)."]}